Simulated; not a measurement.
{"formula": "CoRuSn4", "space_group": "I422", "property": "electric field gradients and quadrupole couplings", "method": {"name": "r²SCAN", "program": "dft", "known_error": "In our tests on 74 crystals, none a known magnet or with a U, 83 quadrupole couplings lay typically 10% from the measured ones, but small ones can be far off, and in four salts with nearly degenerate d orbitals Fe's Mössbauer splittings were mostly 1.6 to 3 times too large."}, "notes": ["Spin–orbit coupling is left out, which can move the gradients at and beside Sn. In our tests it moved some heavy elements' by next to nothing, and Bi's in Bi₂Se₃ by over half.", "The gradients are those of the magnetic state, whose order, uneven filling of the orbitals or slight distortion can give a site a gradient or an asymmetry that the structure's symmetry forbids.", "The remaining notes are on the crystal's structure and ground state.", "r²SCAN puts the magnetic metals Cr, Fe and Co too low in energy beside many of their compounds, so one that has been made can seem unstable, most of all where that element is among its competing phases. r²SCAN puts grey tin, the reference for Sn, about 0.1 eV per atom too far below white tin, the metal (against the real difference in Mehl et al., arXiv:2010.07168). So a metal's formation energy can be about 0.1 eV too high for each Sn atom, as our fit to measured intermetallics also finds, with a wide scatter. That changes its energy above the hull only where elemental Sn is a competing phase.", "r²SCAN can give a metal moments that are too large, or that the real one lacks, and can choose the wrong order."], "caution": "Some of these results are doubtful; see the notes after them.", "structure": {"cell": {"a": 6.48, "c": 5.465}, "sites": [["Co", "2a", 0, 0, 0], ["Ru", "2b", 0, 0, 0.5], ["Sn", "8j", 0.1619, 0.6619, 0.25]], "relaxed_in": "r²SCAN", "starting_structure": "a calculated one, made by putting other elements into a structure from the Materials Project or the Crystallography Open Database and relaxing it with the learned potential PET-OMat"}, "values": {"sites": null}, "ground_state": {"method": "r²SCAN", "program": "dft", "energy_above_hull_meV_per_atom": 86, "magnetic_order": "antiferromagnetic"}, "notes_on_the_results": {"notes": ["The gradients are for atoms at rest. Vzz is the tensor's principal value of largest size, in 10²¹ V/m², and η its asymmetry. C_Q is the size of eQVzz/h, for ⁵⁹Co, which has spin 7/2 and Q = +420 mb (Stone, IAEA, INDC(NDS)-0833, 2021). None is given as a value, since a gradient at Co didn't settle.", "The gradient at Co didn't settle, since its Vzz of about −7.07 changes by 7.86 on a coarser mesh of k-points.", "Vzz at other sites: Ru +3.20, Sn −12.7 to −11.4. Vzz at Ru is unsure, since it changes much with the k-points.", "At another element's site that isn't called unsure, a coarser mesh of k-points may change the gradient by up to a quarter, or by 0.04 × 10²¹ V/m² where it is small."]}, "run_times": {"this_property": ["r²SCAN single point with electric field gradients, 2 runs (12 atoms, spin-polarised): 50 s (384 k-points) and 6.0 min (864 k-points) on 16 vCPUs (AMD EPYC)."]}}